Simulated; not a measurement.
{"formula": "EuPd3B", "space_group": "Pm-3m", "property": "electric field gradients and quadrupole couplings", "method": {"name": "r²SCAN", "program": "our DFT code", "known_error": "In our tests on 74 crystals, none a known magnet or with a U, 83 quadrupole couplings lay typically 10% from the measured ones, but small ones can be far off, and in four salts with nearly degenerate d orbitals Fe's Mössbauer splittings were mostly 1.6 to 3 times too large."}, "notes": ["The gradients are for atoms at rest. Vzz is the tensor's principal value of largest size. A coupling is the size of eQVzz/h, for the isotope's tabulated quadrupole moment Q (Stone, IAEA, INDC(NDS)-0833, 2021).", "Spin–orbit coupling is left out, which can move the gradients at and beside Eu. In our tests it moved some heavy elements' by next to nothing, and Bi's in Bi₂Se₃ by over half.", "The gradient at Pd is what is left of large parts that cancel. In our repeats of gradients over 0.3 × 10²¹ V/m² that passed our other checks, our DFT code's and VASP's sizes differed by over a quarter at 3 of 36 sites of Pd and 12 of 55 of Pt.", "The gradients are those of the magnetic state, whose order, uneven filling of the orbitals or slight distortion can give a site a gradient or an asymmetry that the structure's symmetry forbids. Where it makes a site's atoms differ, the largest is given. An NQR line leaves out the hyperfine field of that order, which would split it.", "The remaining notes are on the crystal's structure and ground state.", "A real form can lie above another if it is made at high pressure or temperature. DFT can also misrank two forms, as r²SCAN puts rutile above anatase, and hcp Co above bcc.", "r²SCAN puts Eu's filled 4f levels too high, which narrows the gap of a compound of divalent Eu or closes it, and its volume can be 5% too small. It also binds trivalent Eu too weakly, by about 0.6 eV for each Eu atom beyond its usual error, in our test against measurement.", "r²SCAN can choose the wrong magnetic order in a metal."], "caution": "Some of these results are doubtful; see the notes after them.", "values": {"sites": {"Eu": {"Vzz_1e21_V_per_m2": 0.0}, "Pd": {"Vzz_1e21_V_per_m2": -6.94, "asymmetry": 0.0, "Vzz_axis": "along ⟨100⟩ (towards a neighbouring B)", "isotope": "105Pd", "quadrupole_coupling_size_MHz": 111, "highest_NQR_line_MHz": 33.2}, "B": {"Vzz_1e21_V_per_m2": 0.01}}}, "structure": {"cell": {"a": 4.337}, "sites": [["Eu", "1a", 0, 0, 0], ["Pd", "3c", 0, 0.5, 0.5], ["B", "1b", 0.5, 0.5, 0.5]], "relaxed_in": "r²SCAN", "starting_structure": "a calculated one from the Materials Project"}, "ground_state": {"method": "r²SCAN", "program": "our DFT code", "energy_above_hull_meV_per_atom": 134, "magnetic_order": "antiferromagnetic"}, "notes_on_the_results": {"notes": ["Among the atoms of Pd, Vzz lies along 3 different directions.", "By Löwdin's projections, Pd's d orbitals hold 9.23 electrons, and dxy + dx²−y² − (dxz + dyz)/2 − dz² is +0.25, with z along the axis of Vzz. These counts move charge from anions to cations, so they compare only between sites with like neighbours, and to about 0.03 electron. A positive imbalance makes Vzz more positive, but uneven p orbitals, which aren't counted, often outweigh it.", "At B, a coarser mesh of k-points may change the gradient by up to a quarter, or by 0.04 × 10²¹ V/m² where it is small.", "At B the asymmetry comes out as 0.00, and 11B's coupling and highest NQR line as 0.0059 and 0.0029 MHz. Only Vzz is given as a value, and it shows only that the gradient is near zero, since in a metal so small a one may be mostly the k-mesh's noise.", "The remaining notes are on the crystal's structure and ground state.", "Another structure of this formula, one from OQMD in space group P4mm, lies 74 meV per atom below the crystal."]}, "run_times": {"this_property": ["Our DFT code, r²SCAN single point with electric field gradients, 2 runs (10 atoms, spin-polarised): 57 s (1,152 k-points) and 81 s (2,420 k-points) on 16 vCPUs (AMD EPYC).", "Our DFT code, r²SCAN single point (10 atoms, 512 k-points, spin-polarised): 1.9 min on 4 vCPUs (AMD EPYC).", "Together these used 44 vCPU-minutes."]}}